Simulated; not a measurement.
{"formula": "Sr2Rh2Zn3", "space_group": "C2/m", "property": "electric field gradients and quadrupole couplings", "method": {"name": "r²SCAN", "program": "dft", "known_error": "In our tests on 74 crystals, 83 quadrupole couplings of various elements lay typically 10% from the measured ones, and within 25% four times in five, though small ones can be far off."}, "notes": ["The gradients are for atoms at rest. Vzz is the tensor's principal value of largest size. A coupling is the size of eQVzz/h, for the isotope's tabulated quadrupole moment Q (Stone, IAEA, INDC(NDS)-0833, 2021). A site's number counts its element's sites in the structure's order."], "caution": "Some of these results are doubtful; see the notes after them.", "values": {"sites": {"Sr": {"Vzz_1e21_V_per_m2": -9.31, "asymmetry": 0.71, "isotope": "87Sr", "quadrupole_coupling_size_MHz": 68.6, "highest_NQR_line_MHz": 11.0}, "Rh": {"Vzz_1e21_V_per_m2": 7.32, "asymmetry": 0.66}, "Zn1": {"Vzz_1e21_V_per_m2": 8.38, "asymmetry": 0.39, "Vzz_axis": "at 90° to its shortest bond (to Rh)", "isotope": "67Zn", "quadrupole_coupling_size_MHz": 24.7, "highest_NQR_line_MHz": 7.21}, "Zn2": {"Vzz_1e21_V_per_m2": 7.14, "asymmetry": 0.28, "Vzz_axis": "along a", "isotope": "67Zn", "quadrupole_coupling_size_MHz": 21.1, "highest_NQR_line_MHz": 6.22}}}, "structure": {"cell": {"a": 10.943, "b": 4.163, "c": 7.427, "beta": 119.15}, "sites": [["Sr", "4i", 0.3676, 0, 0.2312], ["Rh", "4i", 0.367, 0, 0.802], ["Zn", "2a", 0, 0, 0], ["Zn", "4i", 0.1661, 0, 0.4251]], "relaxed_in": "r²SCAN", "starting_structure": "a calculated one from the Alexandria database"}, "ground_state": {"method": "r²SCAN", "program": "dft", "energy_above_hull_meV_per_atom": 2, "magnetic_order": "none"}, "notes_on_the_results": {"notes": ["At Sr and Rh, a coarser mesh of k-points may change the gradient by up to a quarter, or by 0.04 × 10²¹ V/m² where it is small."]}, "run_times": {"this_property": ["r²SCAN single point with electric field gradients, 2 runs (7 atoms): 15 s (1,344 k-points) and 26 s (2,673 k-points) on 16 vCPUs (AMD EPYC)."]}}